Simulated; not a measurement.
{"material": "amorphous Hf₀.₅La₀.₅O₁.₂₇N₀.₃₂ on In₂AsP", "family": "amorphous insulators on silicon, germanium and other cubic channels", "design": {"channel": "In2AsP", "host": "La", "guest": "Hf", "share": 0.5, "nitrogen": 0.2}, "what": "one cell of amorphous Hf₀.₅La₀.₅O₁.₂₇N₀.₃₂", "formula": "Hf19La19N13O47", "method": "Quenched from the melt with the learned potential PET-MAD, which also gave the vibrations, and relaxed with its cell in r²SCAN (our DFT code). The gap with vibrations is from one snapshot, so its difference from the gap at rest is noisy. A gap is at Γ. It passes over one filled level for every 20 anions, and up to as many empty ones that are spread over fewer than ten atoms. The optical permittivity is from r²SCAN in VASP.", "check_against_measurements": {"summary": "This method failed its check, against internal photoemission from one group on 12 channels and photoemission from seven groups on silicon. Between channels, a change in the insulator's conduction edge over the channel's valence edge was 0.68 eV off (root mean square), where 0.5 was allowed and predicting no change gives 0.70. A change of insulator was 0.69 eV off for electrons, against 0.64, and 0.87 for holes, against 0.92. Without silica, both were about twice as far off as predicting no change. Against internal photoemission, the conduction edges of insulators other than silica lay 0.5 eV too low on silicon, on average, and 0.5 eV too high on germanium. Barriers for holes were 0.7 eV too high on average, and Al₂O₃'s and HfO₂'s on silicon 0.9 to 2.3 eV too high. Nine of the alloy channels weren't compared, SiGe among them. The channel's gap, which the barrier for electrons subtracts, is unchecked, as are the density, the permittivity and the bonds.", "properties": {}}, "caveats": ["By our own rule, a cell is partly crystallised if its cations' strongest Bragg peak is over half a perfect crystal's. Glassy ones have 0.15 to 0.4 of it, and some lie between.", "The hybrid's gaps of these glasses can miss those of real films by about 2 eV either way. Silica's is 9.9 eV against a measured 8.9 (Afanas'ev and Stesmans, 2000)."], "quench_ps": 14.1, "partly_crystallised": false, "density_g_cm3": 7.168, "optical_permittivity_zz": 4.376, "gap_ev": {"r2scan": 3.282, "hse06": 4.062, "dielectric_dependent_pbe0": 4.635, "dielectric_dependent_pbe0_with_vibrations": 4.474}, "cations": {"Hf": {"anions_around": 5.684, "median_bond_angstrom": 2.101}, "La": {"anions_around": 6.263, "median_bond_angstrom": 2.484}}, "largest_force_left_ev_angstrom": 0.033, "structure_from_learned_potential": {"lattice_angstrom": [[11.707, 0.0, 0.0], [0.0, 11.707, 0.0], [0.0, 0.0, 11.707]], "sites_fractional": [["Hf", 0.9685, 0.0891, 0.389], ["Hf", 0.8789, 0.6266, 0.4861], ["Hf", 0.0861, 0.6377, 0.3307], ["La", 0.6826, 0.9271, 0.4963], ["La", 0.3123, 0.43, 0.808], ["O", 0.089, 0.7542, 0.1714], ["N", 0.0258, 0.5292, 0.4543], ["Hf", 0.8278, 0.7739, 0.701], ["O", 0.5269, 0.7955, 0.2385], ["O", 0.2844, 0.5008, 0.0001], ["N", 0.7728, 0.2493, 0.1478], ["N", 0.0997, 0.0724, 0.7459], ["O", 0.5854, 0.0627, 0.3592], ["Hf", 0.9116, 0.8569, 0.2391], ["O", 0.5436, 0.5327, 0.2862], ["O", 0.1144, 0.1513, 0.0934], ["O", 0.7654, 0.2954, 0.4351], ["O", 0.7531, 0.7327, 0.5428], ["La", 0.4613, 0.8052, 0.0468], ["N", 0.059, 0.6164, 0.9624], ["La", 0.4667, 0.4796, 0.1077], ["O", 0.3278, 0.0155, 0.6065], ["Hf", 0.0801, 0.781, 0.8993], ["O", 0.3394, 0.7226, 0.6681], ["La", 0.4394, 0.1538, 0.9877], ["O", 0.8176, 0.5087, 0.1827], ["La", 0.1718, 0.3464, 0.0837], ["La", 0.5982, 0.4308, 0.459], ["O", 0.4694, 0.0504, 0.8055], ["O", 0.5006, 0.581, 0.5203], ["O", 0.6089, 0.6629, 0.0549], ["O", 0.6732, 0.8615, 0.6944], ["N", 0.8549, 0.7641, 0.0927], ["La", 0.3156, 0.9057, 0.7707], ["N", 0.8779, 0.0154, 0.1366], ["La", 0.9482, 0.503, 0.8218], ["La", 0.695, 0.6737, 0.2539], ["O", 0.1346, 0.7924, 0.744], ["O", 0.4954, 0.8505, 0.4537], ["O", 0.2086, 0.7146, 0.4297], ["Hf", 0.6013, 0.3882, 0.8151], ["O", 0.9334, 0.8789, 0.6153], ["O", 0.3067, 0.3066, 0.6443], ["O", 0.6131, 0.4044, 0.9994], ["Hf", 0.7412, 0.7108, 0.9578], ["Hf", 0.2064, 0.6352, 0.0793], ["La", 0.1716, 0.9516, 0.1513], ["Hf", 0.936, 0.1854, 0.1182], ["O", 0.9379, 0.1358, 0.945], ["N", 0.8864, 0.2142, 0.6878], ["Hf", 0.7483, 0.2127, 0.582], ["O", 0.2803, 0.0355, 0.9541], ["O", 0.0692, 0.1064, 0.5195], ["O", 0.8334, 0.0066, 0.7998], ["O", 0.6453, 0.0816, 0.6413], ["O", 0.464, 0.291, 0.8357], ["La", 0.5335, 0.6895, 0.6862], ["La", 0.4532, 0.169, 0.6512], ["La", 0.1236, 0.2605, 0.6593], ["N", 0.3008, 0.9509, 0.3065], ["O", 0.3709, 0.3022, 0.102], ["O", 0.7013, 0.8874, 0.9543], ["O", 0.2471, 0.7775, 0.9805], ["O", 0.9324, 0.6345, 0.6614], ["Hf", 0.1263, 0.1013, 0.9137], ["La", 0.1585, 0.6409, 0.6211], ["Hf", 0.4701, 0.9459, 0.3067], ["La", 0.6852, 0.0664, 0.1839], ["O", 0.7575, 0.8866, 0.3039], ["N", 0.1007, 0.5288, 0.1926], ["O", 0.8381, 0.0692, 0.4997], ["O", 0.7611, 0.5292, 0.4177], ["N", 0.6299, 0.3274, 0.6505], ["N", 0.9189, 0.6993, 0.3289], ["O", 0.6648, 0.1244, 0.9081], ["O", 0.7836, 0.3573, 0.8699], ["O", 0.3544, 0.6542, 0.1667], ["Hf", 0.6244, 0.9722, 0.815], ["Hf", 0.95, 0.6135, 0.1043], ["Hf", 0.7792, 0.3942, 0.0529], ["La", 0.4104, 0.681, 0.3739], ["N", 0.0552, 0.9365, 0.9693], ["O", 0.1811, 0.2717, 0.884], ["O", 0.4996, 0.52, 0.7968], ["O", 0.4975, 0.0002, 0.1281], ["N", 0.0391, 0.951, 0.3242], ["O", 0.9918, 0.2216, 0.2839], ["Hf", 0.9527, 0.0397, 0.664], ["Hf", 0.8122, 0.187, 0.8454], ["O", 0.8995, 0.7888, 0.8644], ["Hf", 0.8826, 0.9458, 0.9707], ["O", 0.7229, 0.657, 0.794], ["La", 0.901, 0.396, 0.3309], ["La", 0.2057, 0.9329, 0.472], ["O", 0.9582, 0.3531, 0.0467], ["O", 0.1257, 0.4696, 0.7282], ["O", 0.5011, 0.8368, 0.8484], ["O", 0.8346, 0.5597, 0.9767]]}, "structure_after_r2scan": {"lattice_angstrom": [[11.703, -0.191, -0.046], [-0.191, 11.756, 0.027], [-0.046, 0.027, 11.73]], "sites_fractional": [["Hf", 0.9687, 0.0877, 0.3926], ["Hf", 0.8793, 0.6277, 0.4817], ["Hf", 0.0875, 0.6423, 0.3272], ["La", 0.6778, 0.9237, 0.4962], ["La", 0.317, 0.4454, 0.7989], ["O", 0.0895, 0.7588, 0.171], ["N", 0.0244, 0.5327, 0.4503], ["Hf", 0.825, 0.7708, 0.6963], ["O", 0.5321, 0.798, 0.2417], ["O", 0.2836, 0.5106, 0.9966], ["N", 0.778, 0.2445, 0.1537], ["N", 0.1002, 0.0752, 0.7497], ["O", 0.5845, 0.06, 0.362], ["Hf", 0.9155, 0.8594, 0.2383], ["O", 0.5395, 0.5309, 0.2822], ["O", 0.1152, 0.1556, 0.0966], ["O", 0.76, 0.2979, 0.4378], ["O", 0.7587, 0.7365, 0.5344], ["La", 0.4693, 0.8084, 0.0459], ["N", 0.0567, 0.6229, 0.9583], ["La", 0.4694, 0.4865, 0.0968], ["O", 0.3262, 0.0149, 0.6131], ["Hf", 0.0802, 0.7849, 0.8908], ["O", 0.3297, 0.6158, 0.6947], ["La", 0.4479, 0.164, 0.9921], ["O", 0.8182, 0.5058, 0.1819], ["La", 0.1734, 0.3526, 0.0785], ["La", 0.5973, 0.4311, 0.459], ["O", 0.4712, 0.0547, 0.812], ["O", 0.5149, 0.5894, 0.517], ["O", 0.6088, 0.6619, 0.0531], ["O", 0.6712, 0.8563, 0.6923], ["N", 0.8545, 0.7649, 0.0898], ["La", 0.309, 0.9287, 0.7882], ["N", 0.8787, 0.0145, 0.1347], ["La", 0.9433, 0.5003, 0.8209], ["La", 0.6977, 0.6724, 0.2529], ["O", 0.1511, 0.7936, 0.7398], ["O", 0.4819, 0.8502, 0.4531], ["O", 0.2133, 0.7141, 0.4311], ["Hf", 0.6059, 0.3831, 0.82], ["O", 0.936, 0.881, 0.6197], ["O", 0.3082, 0.3099, 0.6422], ["O", 0.6126, 0.3852, 0.0052], ["Hf", 0.7425, 0.708, 0.9548], ["Hf", 0.2071, 0.6425, 0.075], ["La", 0.1761, 0.9568, 0.1481], ["Hf", 0.9399, 0.184, 0.1219], ["O", 0.9382, 0.1359, 0.9474], ["N", 0.8851, 0.2148, 0.6872], ["Hf", 0.7454, 0.211, 0.5826], ["O", 0.2792, 0.0506, 0.9549], ["O", 0.0689, 0.1066, 0.5232], ["O", 0.8315, 0.0078, 0.8003], ["O", 0.6423, 0.0779, 0.6455], ["O", 0.4636, 0.2904, 0.8332], ["La", 0.5259, 0.6791, 0.6964], ["La", 0.4518, 0.1751, 0.6563], ["La", 0.1238, 0.2645, 0.6618], ["N", 0.3001, 0.9606, 0.3057], ["O", 0.3705, 0.3096, 0.0989], ["O", 0.6963, 0.881, 0.9486], ["O", 0.2453, 0.7889, 0.9798], ["O", 0.9293, 0.6338, 0.6595], ["Hf", 0.1225, 0.111, 0.9158], ["La", 0.1507, 0.6296, 0.6186], ["Hf", 0.4673, 0.9468, 0.3061], ["La", 0.6896, 0.0607, 0.1887], ["O", 0.7636, 0.8863, 0.3069], ["N", 0.1005, 0.5355, 0.1883], ["O", 0.8344, 0.0687, 0.499], ["O", 0.7615, 0.5294, 0.413], ["N", 0.6302, 0.3257, 0.6517], ["N", 0.9206, 0.7005, 0.3255], ["O", 0.667, 0.1207, 0.909], ["O", 0.7844, 0.3532, 0.8723], ["O", 0.3568, 0.6627, 0.1607], ["Hf", 0.6226, 0.9712, 0.8096], ["Hf", 0.9504, 0.6168, 0.1012], ["Hf", 0.7811, 0.3875, 0.0561], ["La", 0.4137, 0.6773, 0.3702], ["N", 0.0545, 0.9375, 0.9661], ["O", 0.1715, 0.2781, 0.8841], ["O", 0.5155, 0.5188, 0.8164], ["O", 0.4973, 0.9992, 0.1273], ["N", 0.0417, 0.9549, 0.326], ["O", 0.9916, 0.2216, 0.2898], ["Hf", 0.954, 0.0411, 0.6654], ["Hf", 0.8142, 0.1845, 0.846], ["O", 0.899, 0.79, 0.8598], ["Hf", 0.8829, 0.9444, 0.9693], ["O", 0.7205, 0.655, 0.7905], ["La", 0.8989, 0.3945, 0.3295], ["La", 0.2073, 0.9336, 0.4716], ["O", 0.9575, 0.3516, 0.046], ["O", 0.1125, 0.462, 0.7252], ["O", 0.4902, 0.8365, 0.8387], ["O", 0.8309, 0.558, 0.9764]]}, "run_times": ["r²SCAN and HSE06 on the channel's crystal in our DFT code (8 atoms): 118 s on 16 vCPUs (AMD EPYC).", "melt, quench and vibrations of the glass with PET-MAD, 6 runs (98 atoms): 749 to 2,158 s each on 4 vCPUs (AMD EPYC, Intel Xeon).", "r²SCAN relaxation of the glass in our DFT code, 6 runs (98 atoms): 384 to 1,051 s each on 16 vCPUs (AMD EPYC, Intel Xeon).", "levels of the glass in our DFT code, once with HSE06 and twice with dielectric-dependent PBE0, 6 runs (98 atoms): 467 to 2,624 s each on 16 vCPUs (AMD EPYC, Intel Xeon).", "melt and quench of the insulator on the channel with PET-MAD, 10 runs (239 atoms): 798 to 1,563 s each on 16 vCPUs (AMD EPYC, Intel Xeon).", "r²SCAN relaxation of the stack in our DFT code, 10 runs (239 atoms): 393 to 799 s each on 16 vCPUs (AMD EPYC, Intel Xeon)."]}